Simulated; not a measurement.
{"formula": "La2Ir3ZnAl4", "space_group": "P-4m2", "property": "relaxed structure and formation energy", "method": {"name": "r²SCAN", "program": "dft", "known_error": "On alloys and other crystals with few anions or none in our tests, it missed measured formation enthalpies by 0.05 eV per atom and volumes by 1.5% on average. Its competing phases and elements may have used any of our builds. Put on one zero, their energies agreed within 0.13 meV per atom in nine of ten, but about one magnetic run in fifty ended in another state."}, "notes": ["A learned potential took the relaxation's first steps, and DFT finished it. No distortion of lower symmetry was looked for, except any that an order of spins or orbitals brings, so the crystal may be unstable against one.", "The values with spin–orbit coupling rest on a further run, with no atom moved. All the others leave it out.", "The hull is built from a list of measured and predicted phases of these elements, in the same method. Most of those were relaxed by a learned potential and then loosely by DFT, which in a few left the potential's cell as it was.", "In our tests the cohesive energies of 22 transition metals missed by 0.4 eV per atom on average, and a compound carries its elements' errors in proportion.", "The states at the Fermi level are averaged over about 0.1 eV.", "A label such as Ir1 counts that element's sites, in the structure's order.", "The formation energy is relative to double hcp La, fcc Ir, hcp Zn and fcc Al.", "Our list of phases has no other structure of this formula, so none was compared."], "values": {"formation_energy_eV_per_atom": -0.797, "energy_above_hull_meV_per_atom": 69, "cohesive_energy_eV_per_atom": 5.3, "band_gap_eV": 0.0, "states_at_fermi_level_per_eV_per_atom": 0.71, "unenhanced_sommerfeld_coefficient_mJ_per_K2_per_mol_of_atoms": 1.68, "density_g_per_cm3": 8.93, "volume_Å3_per_atom": 19.1, "magnetic_order": "none", "formation_energy_with_spin_orbit_eV_per_atom": -0.791, "band_gap_with_spin_orbit_eV": 0.0, "states_at_fermi_level_with_spin_orbit_per_eV_per_atom": 0.68, "dimensions_of_bonding": 3, "is_polar": false, "nearest_neighbours_Å": {"Ir–Al": 2.52, "Zn–Al": 2.52, "La–Ir": 3.23}, "neighbours": {"La": "6 Ir (4 at 3.23 and 2 at 3.43 Å), 8 Al (4 at 3.27 and 4 at 3.39 Å) and 2 Zn at 3.43 Å", "Ir1": "4 Al at 2.52 Å, 4 Zn at 2.99 Å and 4 La at 3.43 Å [distorted cuboctahedron]", "Ir2": "5 Al (4 at 2.54 and 1 at 2.57 Å) and 4 La at 3.23 Å", "Zn": "4 Al at 2.52 Å, 4 Ir at 2.99 Å and 4 La at 3.43 Å [distorted cuboctahedron]", "Al1 and Al2": "4 Ir at 2.54 Å, 4 Al at 2.99 Å and 4 La at 3.39 Å [distorted cuboctahedron]", "Al3": "3 Ir (2 at 2.52 and 1 at 2.57 Å), 2 Zn at 2.52 Å and 4 La at 3.27 Å"}, "lowest_mixture_of_other_formulas": [{"formula": "LaIr2Al2", "space_group": "P4/nmm", "share_of_atoms": 0.625, "formation_energy_eV_per_atom": -0.966, "structure_is_from": "OQMD"}, {"formula": "La2Ir3Al9", "space_group": "Cmcm", "share_of_atoms": 0.233, "formation_energy_eV_per_atom": -0.887, "structure_is_from": "the Materials Project"}, {"formula": "LaZn2", "space_group": "Imma", "share_of_atoms": 0.1, "formation_energy_eV_per_atom": -0.4, "structure_is_from": "the Materials Project"}, {"formula": "LaZn4", "space_group": "Cmcm", "share_of_atoms": 0.042, "formation_energy_eV_per_atom": -0.372, "structure_is_from": "the Materials Project"}], "energy_above_that_mixture_meV_per_atom": 69}, "structure": {"cell": {"a": 4.225, "c": 10.699}, "sites": [["La", "2g", 0, 0.5, 0.252], ["Ir", "1a", 0, 0, 0], ["Ir", "2g", 0, 0.5, 0.6324], ["Zn", "1b", 0.5, 0.5, 0], ["Al", "1c", 0.5, 0.5, 0.5], ["Al", "1d", 0, 0, 0.5], ["Al", "2g", 0, 0.5, 0.8723]], "relaxed_in": "r²SCAN", "before_relaxation": {"source": "a calculated one from the Alexandria database", "space_group": "P-4m2", "cell": {"a": 4.237, "c": 10.783}, "sites": [["La", "2g", 0, 0.5, 0.253], ["Ir", "1a", 0, 0, 0], ["Ir", "2g", 0, 0.5, 0.6323], ["Zn", "1b", 0.5, 0.5, 0], ["Al", "1c", 0.5, 0.5, 0.5], ["Al", "1d", 0, 0, 0.5], ["Al", "2g", 0, 0.5, 0.8702]]}}, "notes_on_the_results": {"notes": ["No lower state came from starting with parallel or opposed spins."]}, "run_times": {"relaxation_and_ground_state": ["The learned potential PET-MAD, first guess at the structure, which DFT may not use (10 atoms): 16 s on 4 vCPUs (AMD EPYC).", "r²SCAN single point, 13 runs (10 atoms): from 11 s (196 k-points, light settings) to 30 s (196 k-points, spin-polarised, light settings) on 4 vCPUs (AMD EPYC), summing to 4.2 min.", "r²SCAN single point, 4 runs (20 atoms, spin-polarised, light settings): from 11 s (98 k-points) to 14 s (108 k-points) on 16 vCPUs (AMD EPYC), summing to 49 s.", "r²SCAN relaxation (10 atoms, 196 k-points, 7 steps): 35 s on 4 vCPUs (AMD EPYC).", "r²SCAN single point with band energies (10 atoms, 256 k-points, bands at 115 k-points): 11 s on 16 vCPUs (AMD EPYC).", "r²SCAN single point with density of states (10 atoms, 147 k-points, 1,176-point k-mesh for the density of states): 10 s on 16 vCPUs (AMD EPYC).", "r²SCAN+SOC single point with density of states (10 atoms, 147 k-points, 1,176-point k-mesh for the density of states): 25 s on 16 vCPUs (AMD EPYC).", "Together these used 46 vCPU-minutes."]}}